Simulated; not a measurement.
{"material": "amorphous Zn₅₅In₃₇Sn₈ oxide", "nominal_atomic_percent": {"In": 16.34, "O": 55.85, "Sn": 3.53, "Zn": 24.28}, "how_its_cells_were_made": "The learned potential PET-MAD-S 1.6 cooled 6 melts of about 98 atoms (starting temperature 2700 to 3200 K) at 63 to 180 K/ps, with its pressure corrected to DFT's, to 45% of their starting temperature, and then to 300 K in a few ps. VASP, in r²SCAN+rVV10 without spin, then relaxed each glass's atoms and volume at 0 K. Springs kept the hot anions from pairing. So fast a quench leaves more disorder than a real glass has, and the composition may really crystallise or unmix.", "cell": "Number 4 of 6. One cell's values scatter about the glass's.", "atoms_in_the_cell": {"In": 16, "O": 54, "Sn": 3, "Zn": 24}, "structure": {"method": "A learned potential's quench, last relaxed in r²SCAN+rVV10 by our DFT code.", "cubic_cell_side_angstrom": 10.795, "positions_angstrom": {"In": [[9.44, 6.13, 8.62], [6.64, 2.51, 0.76], [6.27, 9.57, 5.55], [1.37, 0.83, 9.37], [4.04, 4.61, 2.44], [9.62, 3.36, 0.08], [0.67, 7.27, 6.57], [6.37, 8.45, 9.23], [4.21, 1.39, 3.69], [9.46, 9.28, 7.45], [0.35, 4.28, 3.08], [3.79, 0.13, 0.57], [6.22, 9.92, 1.9], [3.2, 8.1, 3.6], [9.1, 10.26, 10.67], [6.96, 3.56, 8.31]], "O": [[9.24, 7.25, 6.63], [8.42, 1.46, 10.51], [10.33, 10.73, 8.84], [2.39, 0.61, 4.93], [2.82, 4.75, 9.59], [3.89, 8.97, 5.32], [5.63, 3.36, 6.71], [7.39, 6.35, 1.55], [4.65, 3.42, 3.94], [0.5, 9.34, 6.05], [5.66, 2.23, 9.69], [1.42, 8.95, 2.92], [5.67, 5.13, 8.85], [8.2, 10.49, 1.94], [1.61, 3.49, 4.59], [4.38, 6.63, 2.7], [7.93, 9.77, 8.93], [8.37, 10.04, 5.72], [5.81, 8.48, 7.24], [10.75, 2.64, 1.74], [4.0, 5.71, 6.19], [0.05, 6.04, 1.98], [8.78, 4.37, 7.68], [7.68, 1.6, 7.65], [5.7, 10.17, 10.51], [0.02, 7.82, 8.57], [2.63, 0.97, 2.32], [7.83, 6.94, 9.62], [8.02, 2.18, 4.57], [0.64, 5.24, 7.01], [5.39, 1.12, 1.89], [8.15, 3.14, 2.02], [6.91, 5.55, 4.45], [10.62, 5.09, 10.08], [7.74, 4.09, 10.3], [2.59, 3.44, 7.22], [2.32, 0.66, 7.52], [5.43, 0.6, 5.15], [2.05, 9.96, 10.45], [2.14, 7.35, 0.27], [0.17, 2.55, 9.31], [1.72, 6.78, 4.7], [5.27, 4.25, 0.82], [9.23, 7.69, 3.57], [9.63, 4.76, 4.46], [10.16, 0.36, 3.7], [2.62, 8.24, 7.6], [2.87, 1.85, 10.52], [9.99, 8.63, 0.69], [2.15, 4.3, 1.76], [4.17, 9.27, 1.95], [5.29, 7.28, 10.51], [10.54, 2.08, 6.44], [6.53, 8.75, 3.65]], "Sn": [[2.4, 9.86, 6.36], [1.72, 2.13, 6.1], [6.53, 5.7, 10.62]], "Zn": [[8.6, 6.48, 5.0], [9.29, 0.98, 5.4], [1.82, 2.42, 1.27], [6.78, 0.68, 9.2], [0.32, 7.36, 3.45], [6.4, 6.88, 3.1], [1.19, 0.1, 3.32], [5.45, 4.65, 5.34], [4.07, 4.62, 7.89], [8.97, 1.51, 2.66], [3.91, 7.62, 0.87], [1.2, 4.19, 8.68], [1.75, 8.22, 9.35], [2.24, 5.01, 5.69], [7.9, 3.96, 3.76], [1.39, 5.58, 0.36], [1.04, 8.82, 1.02], [4.27, 7.46, 6.8], [9.17, 7.06, 1.53], [8.92, 9.55, 3.66], [9.96, 4.05, 6.23], [6.63, 1.93, 5.89], [9.5, 1.71, 8.27], [4.08, 3.38, 10.1]]}}, "density": {"method": "The volume that VASP's r²SCAN+rVV10 gave after the learned potential's quench.", "known_error": "It was 4% from the measured density (root mean square) in 45 oxide glasses and dense films.", "g_per_cm3": 6.11}, "thermal_conductivity": {"method": "Calculated by the harmonic theory of Allen and Feldman, in r²SCAN+rVV10 without spin, by our plane-wave PAW DFT code. That relaxed the cell's atoms again at its volume, to 0.003 eV/Å, and found its force constants by perturbation theory, at 500 eV and Γ. They were interpolated to 4×4×4 wavevectors, with the long-ranged forces of the Born charges. A mode's diffusivity sums its couplings to the others by the heat flux, and we gave that sum's delta function a Gaussian's standard deviation of 0.97 meV, which is four spacings of the lower half of the modes. The modes have Bose–Einstein statistics, and the structure is frozen at every temperature. Anharmonicity, the long free paths of sound waves, any electrons' heat and a film's interfaces are left out.", "known_error": "It usually reads low, and it failed its check on films. For about 55 bulk oxide glasses at room temperature, it gave a median 0.8 of the measured value, and 0.65 to 1.1 for eight in ten. About a quarter of those were measured as diffusivities, which we multiplied by our own heat capacities. For 19 oxide and nitride films the median was 0.8 too, but that range was 0.5 to 1.6, and it predicted the changes between one laboratory's films no better than assuming none. In–Zn and In–Ga–Zn oxides read 0.45 to 0.75, and no oxide of Hf or Zr could be checked. Other temperatures are nearly unchecked, and the cold values can be much lower still, as Si₃N₄'s was at 100 K.", "at_300_k_w_per_m_k": 0.762, "along_x_y_and_z_at_300_k_w_per_m_k": [0.739, 0.81, 0.737], "by_temperature_w_per_m_k": {"100 K": 0.461, "150 K": 0.586, "200 K": 0.669, "250 K": 0.724, "300 K": 0.762, "400 K": 0.807, "500 K": 0.831, "600 K": 0.845}}, "dielectric_response": {"method": "Perturbation theory in r²SCAN+rVV10 by our DFT code, on a shifted 2×2×2 mesh, with the ions' part from the harmonic modes at Γ. One soft mode can dominate that part in a cell.", "known_error": "These weren't themselves checked against measurements. In 356 oxide cells both constants were a median 2% above those of a method in VASP, whose static constant erred by about 25% against measured oxides. That one was 1.6 to 1.8 times too high for five of nine films with much La or Zr, and only 0.4 to 0.6 of the four highest measured constants, those of Nb₂O₅, SrTa₂O₆, LaLuO₃ and a bismuth borate.", "electronic_dielectric_constant": 4.45, "static_dielectric_constant": 14.3, "mean_born_charges_e": {"In": 3.17, "O": -2.09, "Sn": 3.79, "Zn": 2.12}}, "notes_on_the_results": {"remarks": ["1 of the 6 melts showed Bragg peaks at first, and ended amorphous only when cooled again, faster."]}, "run_times": ["r²SCAN+rVV10 relaxation, perturbation theory with a field and Allen–Feldman sums in our DFT code (97 atoms): 780 s on 16 vCPUs (AMD EPYC)."]}